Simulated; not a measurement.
{"formula": "Ti2Ni2Cu2GaAl", "space_group": "P-4m2", "property": "Bader charges", "method": {"name": "r²SCAN, with Bader's analysis of the density", "program": "our DFT code", "known_error": "In our tests on over 100 crystals, our DFT code's and VASP's mean charges of an element differed by 0.01 e in the median, and by about 0.3 e at most, in perchlorates, where our DFT code's match a calculation with all the electrons."}, "notes": ["A Bader charge is not an oxidation state: in a salt it's usually smaller, and in an alloy it also counts how the atoms share the space.", "Our own script averages the atoms' charges, and gives any maximum of the density on a bond between two like atoms of a non-metal or metalloid to those atoms.", "Electrons between the atoms, as in an electride, count as an atom's unless the density has a maximum there."], "structure": {"cell": {"a": 4.171, "c": 5.904}, "sites": [["Ti", "1a", 0, 0, 0], ["Ti", "1c", 0.5, 0.5, 0.5], ["Ni", "2g", 0, 0.5, 0.2532], ["Cu", "2g", 0, 0.5, 0.7487], ["Ga", "1b", 0.5, 0.5, 0], ["Al", "1d", 0, 0, 0.5]], "relaxed_in": "r²SCAN", "starting_structure": "a calculated one from the Open Quantum Materials Database"}, "values": {"mean_charges_e": {"Ti": 1.38, "Ni": -1.23, "Cu": -0.84, "Ga": -0.09, "Al": 1.48}, "mean_basin_volumes_Å3": {"Ti": 9.7, "Ni": 16.1, "Cu": 14.7, "Ga": 14.1, "Al": 7.7}}, "ground_state": {"method": "r²SCAN", "program": "our DFT code", "energy_above_hull_meV_per_atom": 3, "magnetic_order": "none"}, "run_times": {"this_property": ["Our DFT code, r²SCAN single point with Bader charges (8 atoms, 864 k-points): 49 s on 4 vCPUs (AMD EPYC)."]}}